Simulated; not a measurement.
{"formula": "KPbCeBr6", "space_group": "P-31c", "property": "orbital make-up of the electronic states", "method": {"name": "r²SCAN+U (U = 1 eV on Ce), with Löwdin's projections of the states", "program": "dft", "known_error": "We haven't tested it with a U on an f shell, and without a U another choice of orbitals often changes a share by 10 to 60% of itself, and typically moves a centre by 0.1 eV, or by 0.3 for an early metal's d and 0.7 for a metal's p."}, "notes": ["The DFT code projects the states on free atoms' orbitals, made orthogonal by Löwdin's method, and our own script averages over energy, so counts and shares are approximate.", "A shell's centre is the mean energy of the middle 80% of its filled states, over all its element's atoms, and its marks are the means around their 10% and 90% points. Its count includes its share of the bonds, so a formally empty shell has one too.", "Energies are from the valence-band top, and states are counted down to −12 eV, or −17 for K 3p, Pb 6s, Pb 6p, Ce 5d and Br 4p. A shell may have gaps between its marks, so its centre is a mean and needn't be a level. Weight in a distant band can pull a mark far out, and the centre too.", "The U lowers the filled states of the shell that it acts on and raises the empty ones, so these figures depend on its size.", "The shares of the highest filled and the lowest empty state are means over any states that are degenerate with them. Those within 0.3 eV can differ, since a flatter band nearby can outweigh that state.", "The rest of the states lies in shells that aren't named, such as most elements' outer s, or in no orbital, as between the atoms. Most metals' empty p shells aren't projected on, so their neighbours' counts and shares take in part of that weight.", "The d shell of Ce is wide enough to take in part of the neighbours' states, so its weight in the filled states can be too high.", "These states are calculated without spin–orbit coupling, which would split Br 4p, Ce 4f and Pb 6p.", "The remaining notes are on the crystal's structure and ground state.", "In our tests on UO₂, CeO₂ and CeF₃, the gap in r²SCAN+U was about 1 to 3 eV too narrow (against the measured gaps in Chen and Kaltsoyannis, J. Phys. Chem. C 126, 11426, 2022; Lukens et al., Chemical Science, 2023; and Itoh et al., Journal of Luminescence, 2009).", "r²SCAN+U can choose the wrong magnetic order, or give one to a crystal that really has none."], "caution": "The crystal's structure or ground state is in some doubt; see the notes after the results.", "values": {"filled_shells": {"K 3p": {"electrons_per_atom": 6.0, "centre_eV": -13.12, "lower_mark_eV": -13.2, "upper_mark_eV": -13.1}, "Pb 6s": {"electrons_per_atom": 2.0, "centre_eV": -7.06, "lower_mark_eV": -8.1, "upper_mark_eV": -1.2}, "Pb 6p": {"electrons_per_atom": 1.3, "centre_eV": null, "lower_mark_eV": null, "upper_mark_eV": -2.6}, "Ce 5d": {"electrons_per_atom": 1.6, "centre_eV": null, "lower_mark_eV": null, "upper_mark_eV": -1.9}, "Ce 4f": {"electrons_per_atom": 1.2, "centre_eV": -0.16, "lower_mark_eV": -1.8, "upper_mark_eV": 0.0}, "Br 4p": {"electrons_per_atom": 5.4, "centre_eV": -2.26, "lower_mark_eV": -3.2, "upper_mark_eV": -1.5}}, "shares_within_0.3_eV_of_the_valence_band_top_percent": {"Ce 4f": 100}, "shares_within_0.3_eV_of_the_conduction_band_bottom_percent": {"Ce 4f": 96, "Br 4p": 3, "the rest": 1}, "shares_of_the_highest_filled_state_percent": {"Ce 4f": 100}, "shares_of_the_lowest_empty_state_percent": {"Ce 4f": 96, "Br 4p": 3, "the rest": 1}, "other_spins_edge_below_the_valence_band_top_eV": 1.07, "other_spins_edge_above_the_conduction_band_bottom_eV": 0.83, "top_and_bottom_have_opposite_spins": false}, "structure": {"cell": {"a": 7.718, "c": 13.888}, "sites": [["K", "2b", 0, 0, 0], ["Pb", "2c", "1/3", "2/3", 0.25], ["Ce", "2d", "2/3", "1/3", 0.25], ["Br", "12i", 0.0107, 0.3662, 0.6301]], "relaxed_in": "r²SCAN+U (U = 1 eV on Ce)", "starting_structure": "a calculated one from the Alexandria database"}, "ground_state": {"method": "r²SCAN+U", "program": "dft", "energy_above_hull_meV_per_atom": 20, "magnetic_order": "ferromagnetic", "kind_of_order_is_decided_in_this_method": false}, "notes_on_the_results": {"notes": ["Part of Pb 6p lies far down, among the s bands, which pull its lower mark down to −13.8 eV, and can pull its centre too, which comes out at −4.14 eV, so neither is given as a value.", "Part of Ce 5d lies far down, among the s bands, which pull its lower mark down to −14.0 eV, and can pull its centre too, which comes out at −3.82 eV, so neither is given as a value.", "The highest energy at which K 3p holds most of the states is −13.10 eV, and the next band begins 5.35 eV above that.", "The remaining notes are on the crystal's structure and ground state.", "The magnetic order is undecided, since the lowest states are too close to rank with confidence. The spins lie 7.7 Å or more apart and hardly couple, so they would be paramagnetic at all but the lowest temperatures.", "The electrons with a U may settle in several states, and this is the lowest that a search found in this cell."]}, "run_times": {"this_property": ["r²SCAN+U single point with density of states (18 atoms, 48 k-points, 324-point k-mesh for the density of states, spin-polarised): 86 s on 16 vCPUs (Intel Xeon)."]}}